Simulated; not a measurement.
{"material": "amorphous SiO₂/largely crystalline HfO₂ with an oxide layer of 50% Po and 50% Y, at 3.6×10¹⁴ cations/cm²", "family": "thinner and thicker dipole layers between amorphous silica and largely crystalline hafnia", "design": {"dopant": "Y", "codopant": "Po", "share": 50, "cations": 4}, "added_cations_1e14_per_cm2": {"Po": 1.81, "Y": 1.81}, "method": "Learned potentials made this structure. NEP89 quenched the two films, and PET-MAD relaxed them, and then, with every mass set to 25 u, melted the middle of the stack at 5000 K, held it at 3200 K for 4.5 ps, cooled it to 1400 K in 9 ps and then to 100 K, and relaxed it. r²SCAN at 500 eV (PAW, Γ point, dipole correction) then relaxed it for up to 12 steps, towards 0.12 eV/Å. Atoms tagged 0 stayed where the potentials put them, and those tagged 2 moved as one body. The undoped stacks' and crystalline oxides' values were calculated beforehand in the DFT code, with the same PAW files. A threshold shift is the vacuum step of a blank, which is the same stack with a layer of HfO₂, less this stack's. The blank's layer has as many cations as this one. What HSE06 adds to the blank is taken from a blank with eight. No cell was tested for whether bonds still join the silica to the hafnia.", "check_against_measurements": "At this dose the method failed its check. With La, Al and Y, mean shifts from the blank were 0.165 V off, where predicting no shift gives 0.166, though the three came out in the measured order. From the stack with no layer, which wasn't the check's zero, they were 0.05 V off. The measured values were interpolated or scaled from other doses, and the other elements and quantities are unchecked at this one. No measured shift was compared for Po. Measured with Y alone, in other stacks: −0.14 V for 0.1 nm of its oxide, and −0.22 V for 0.7 nm (Zheng et al., IEEE Transactions on Electron Devices, 2022).", "limits": "There is no silicon channel, gate metal or fixed charge, and the layer was put at the interface by hand. The potentials have no explicit long-range electrostatics. PET-MAD's energies favour large dipoles more than r²SCAN's do, so it probably exaggerates differences between layers. The slab's free faces can set its gap. The melt's height is fixed by an assumed volume for each oxide, which the added thickness mostly repeats.", "note": "This is one small glass. Its step scatters from glass to glass by 0.6 to 1.2 V, depending on the layer, so only the mean of many is a prediction. A state's shares are as the DFT code divides it among the atoms, and another division would give other shares.", "zero_of_the_shifts": "The blank only adds HfO₂ to HfO₂, which should shift nothing, yet its vacuum step lies 0.21 ± 0.05 V from that of the stack with no layer, for an unknown cause. So the zero of these shifts is unsure by about that much, and those from the blank were mostly more negative than the measured ones.", "threshold_shift_of_all_cells_V": {"mean": -0.517, "standard_error": 0.073, "cells": 127, "mean_from_the_stack_with_no_layer": -0.297}, "r2SCAN": {"vacuum_step_hafnia_less_silica_eV": 1.844, "slab_gap_eV": 1.987, "highest_filled_state_shares": {"Si": 0.0, "O": 0.95, "Hf": 0.05, "Y": 0.0, "Po": 0.0}, "lowest_empty_state_shares": {"Si": 0.28, "O": 0.6, "Hf": 0.0, "Y": 0.0, "Po": 0.11}, "threshold_shift_V": -3.191, "largest_force_left_eV_per_angstrom": 0.108, "dopants": {"Po": {"effective_coordination_number": 3.13, "oxygen_bond_angstrom": 2.032, "share_of_its_oxygens_on_Si": 0.29, "share_of_its_oxygens_on_Hf": 0.57}, "Y": {"effective_coordination_number": 4.58, "oxygen_bond_angstrom": 2.2, "share_of_its_oxygens_on_Si": 0.33, "share_of_its_oxygens_on_Hf": 0.67}}, "Si_O_Si_bridges": 44, "oxygens_on_one_Si": 7, "O_O_bonds": 0}, "structure_from_the_learned_potentials": {"cell_angstrom": [10.5, 10.5, 28.0], "elements": "Si O Si O O Si Si O Si O O O O Si O Si O O O O Si O Si O O Si Si Si O O O O Si O O Si O O O Si O O O Si O Si O O O O O O O Si Si O O O O O O O Si Si Si O Si O O Si O O Hf Hf Hf Hf Hf O O O Hf Hf O Hf Hf O O O O O O Hf O O O O O O Hf Hf O Hf O O O O O O Hf O O O Hf O Hf O Hf Hf O O O O O Hf O Hf O O O O O Hf Hf O Hf Hf O O O O O O O O O Y O Po O O O O Y O Po", "tags": "11110010100100000000010111100001010100101010001010110011000111111111001122212222211122112112121211111212111212122212112122121212122112212111212211111111111", "positions_angstrom": [[6.849, 4.762, 9.081], [2.978, 1.914, 12.317], [10.102, 9.484, 12.013], [0.572, 8.668, 13.005], [0.617, 8.298, 5.795], [5.634, 7.336, 8.476], [3.846, 4.788, 10.435], [6.863, 6.361, 8.925], [1.015, 7.415, 14.003], [8.092, 10.269, 7.871], [0.619, 5.64, 5.931], [4.868, 7.836, 9.784], [3.835, 1.949, 5.305], [0.667, 4.243, 6.761], [4.625, 6.351, 7.65], [8.202, 0.136, 6.277], [4.425, 3.103, 7.546], [7.179, 9.641, 5.465], [0.771, 4.534, 8.359], [8.822, 2.155, 8.505], [4.677, 1.736, 8.385], [5.289, 4.492, 9.698], [8.435, 2.931, 7.139], [2.528, 9.011, 9.51], [4.111, 5.407, 11.89], [8.769, 5.908, 13.928], [2.801, 1.986, 10.746], [1.352, 7.004, 6.391], [7.817, 1.752, 6.154], [5.42, 7.312, 5.303], [9.778, 3.491, 6.439], [8.632, 8.791, 12.049], [3.579, 0.453, 5.948], [7.955, 2.175, 12.95], [2.006, 3.444, 6.328], [3.323, 7.849, 10.218], [9.753, 10.49, 5.796], [1.272, 7.04, 8.024], [2.733, 6.17, 9.847], [5.799, 8.831, 5.87], [4.697, 7.043, 13.838], [2.869, 7.014, 5.842], [1.651, 1.023, 10.001], [7.788, 0.97, 8.92], [6.238, 1.427, 8.709], [0.658, 9.84, 6.293], [7.993, 4.455, 10.159], [2.009, 0.063, 5.738], [0.02, 5.679, 10.381], [0.725, 9.852, 7.902], [8.122, 0.913, 10.529], [2.024, 6.378, 13.201], [3.978, 0.544, 7.526], [3.627, 3.347, 6.15], [9.341, 4.652, 11.046], [0.139, 9.397, 10.461], [5.976, 8.555, 7.463], [4.214, 4.76, 5.552], [7.401, 4.099, 7.662], [8.883, 5.417, 12.376], [1.845, 7.93, 15.234], [4.125, 1.626, 9.885], [3.548, 6.687, 12.807], [1.108, 5.866, 9.181], [8.927, 1.718, 11.756], [2.729, 3.638, 10.326], [1.236, 10.03, 9.45], [4.125, 5.532, 16.596], [4.566, 9.791, 5.387], [4.319, 6.324, 6.047], [9.987, 0.596, 12.338], [9.788, 3.09, 11.314], [6.818, 4.344, 21.165], [9.406, 2.591, 22.263], [4.155, 9.593, 22.256], [2.615, 4.316, 17.253], [9.408, 9.59, 22.261], [8.259, 0.844, 22.689], [5.409, 6.092, 20.68], [2.688, 6.093, 20.876], [1.572, 4.344, 21.167], [5.268, 5.938, 18.493], [3.995, 4.228, 18.73], [10.325, 2.76, 18.702], [9.405, 6.09, 22.263], [5.449, 4.347, 22.64], [9.287, 6.578, 16.902], [1.366, 4.207, 19.011], [0.199, 7.846, 22.629], [4.02, 7.644, 18.454], [3.742, 2.479, 16.807], [1.572, 7.844, 21.16], [1.272, 7.925, 18.965], [8.258, 4.344, 22.691], [2.076, 1.01, 15.171], [0.198, 4.339, 22.637], [6.543, 6.382, 16.969], [9.278, 0.997, 18.617], [2.368, 7.981, 17.183], [2.588, 0.771, 17.397], [3.703, 9.63, 16.968], [6.821, 7.839, 21.161], [5.6, 3.537, 14.405], [2.685, 2.596, 20.88], [4.114, 0.843, 18.768], [1.344, 0.892, 19.043], [6.517, 9.524, 17.142], [0.16, 2.586, 20.681], [5.301, 2.588, 18.46], [7.939, 6.09, 20.869], [6.505, 7.796, 19.092], [5.406, 2.602, 20.68], [6.822, 0.844, 21.162], [2.685, 9.594, 20.868], [10.373, 9.626, 18.594], [5.448, 0.845, 22.628], [7.782, 0.656, 17.286], [5.088, 9.459, 18.526], [8.259, 7.837, 22.689], [9.312, 4.362, 18.538], [7.934, 2.595, 20.875], [3.008, 7.847, 22.686], [6.638, 0.931, 18.991], [4.156, 2.595, 22.266], [9.24, 7.885, 19.056], [1.569, 0.843, 21.162], [9.013, 9.52, 17.034], [3.008, 0.842, 22.687], [0.973, 2.609, 16.978], [0.157, 9.595, 20.676], [5.449, 7.844, 22.632], [7.915, 7.842, 17.527], [7.441, 2.765, 14.804], [3.008, 4.347, 22.697], [4.157, 6.094, 22.265], [10.372, 6.107, 18.472], [5.408, 9.589, 20.673], [8.967, 1.829, 15.835], [7.536, 7.006, 14.115], [6.464, 4.266, 19.008], [0.164, 6.089, 20.683], [6.532, 2.207, 16.636], [0.199, 0.839, 22.635], [7.931, 9.591, 20.879], [10.187, 6.527, 14.302], [5.735, 5.656, 15.161], [7.058, 10.15, 14.329], [6.834, 8.731, 13.073], [1.217, 9.699, 17.141], [8.167, 4.642, 14.775], [2.149, 3.796, 14.995], [1.518, 6.038, 17.208], [3.718, 2.427, 14.412], [3.361, 7.973, 11.791], [0.57, 2.356, 14.995]]}, "structure_after_r2SCAN": {"cell_angstrom": [10.5, 10.5, 28.0], "elements": "Si O Si O O Si Si O Si O O O O Si O Si O O O O Si O Si O O Si Si Si O O O O Si O O Si O O O Si O O O Si O Si O O O O O O O Si Si O O O O O O O Si Si Si O Si O O Si O O Hf Hf Hf Hf Hf O O O Hf Hf O Hf Hf O O O O O O Hf O O O O O O Hf Hf O Hf O O O O O O Hf O O O Hf O Hf O Hf Hf O O O O O Hf O Hf O O O O O Hf Hf O Hf Hf O O O O O O O O O Y O Po O O O O Y O Po", "tags": "11110010100100000000010111100001010100101010001010110011000111111111001122212222211122112112121211111212111212122212112122121212122112212111212211111111111", "positions_angstrom": [[6.859, 4.758, 9.092], [2.881, 1.798, 12.246], [10.043, 9.363, 11.958], [0.515, 8.526, 12.922], [0.617, 8.298, 5.795], [5.634, 7.336, 8.476], [3.856, 4.759, 10.412], [6.863, 6.361, 8.925], [0.996, 7.241, 13.852], [8.092, 10.269, 7.871], [0.619, 5.64, 5.931], [4.868, 7.84, 9.775], [3.835, 1.949, 5.305], [0.667, 4.243, 6.761], [4.625, 6.351, 7.65], [8.202, 0.136, 6.277], [4.425, 3.103, 7.546], [7.179, 9.641, 5.465], [0.771, 4.534, 8.359], [8.822, 2.155, 8.505], [4.677, 1.736, 8.385], [5.294, 4.472, 9.662], [8.435, 2.931, 7.139], [2.55, 9.014, 9.471], [4.164, 5.42, 11.821], [8.757, 5.732, 14.006], [2.757, 1.961, 10.696], [1.352, 7.004, 6.391], [7.817, 1.752, 6.154], [5.42, 7.312, 5.303], [9.778, 3.491, 6.439], [8.571, 8.693, 11.928], [3.579, 0.453, 5.948], [7.892, 2.054, 12.849], [2.006, 3.444, 6.328], [3.317, 7.846, 10.201], [9.753, 10.49, 5.796], [1.272, 7.04, 8.024], [2.732, 6.162, 9.818], [5.799, 8.831, 5.87], [4.661, 6.996, 13.766], [2.869, 7.014, 5.842], [1.623, 1.026, 9.898], [7.788, 0.97, 8.92], [6.238, 1.427, 8.709], [0.658, 9.84, 6.293], [8.007, 4.44, 10.146], [2.009, 0.063, 5.738], [0.012, 5.629, 10.392], [0.725, 9.852, 7.902], [8.134, 0.827, 10.486], [1.957, 6.225, 12.94], [3.978, 0.544, 7.526], [3.627, 3.347, 6.15], [9.342, 4.572, 11.076], [0.15, 9.332, 10.42], [5.976, 8.555, 7.463], [4.214, 4.76, 5.552], [7.401, 4.099, 7.662], [8.859, 5.294, 12.403], [1.987, 7.662, 14.99], [4.11, 1.619, 9.869], [3.495, 6.653, 12.752], [1.094, 5.862, 9.199], [8.919, 1.62, 11.723], [2.728, 3.625, 10.294], [1.234, 10.006, 9.444], [3.952, 5.223, 16.366], [4.566, 9.791, 5.387], [4.319, 6.324, 6.047], [9.968, 0.482, 12.294], [9.779, 2.995, 11.27], [6.678, 3.943, 20.921], [9.265, 2.19, 22.02], [4.015, 9.192, 22.012], [2.457, 3.961, 17.042], [9.267, 9.189, 22.017], [8.118, 0.443, 22.445], [5.269, 5.69, 20.436], [2.547, 5.692, 20.632], [1.431, 3.943, 20.923], [5.14, 5.56, 18.3], [3.853, 3.872, 18.493], [10.182, 2.353, 18.467], [9.264, 5.688, 22.019], [5.309, 3.945, 22.396], [9.14, 6.176, 16.614], [1.213, 3.838, 18.752], [0.058, 7.445, 22.386], [3.905, 7.271, 18.26], [3.635, 2.108, 16.612], [1.431, 7.443, 20.916], [1.14, 7.516, 18.726], [8.117, 3.943, 22.447], [1.988, 0.631, 14.943], [0.058, 3.938, 22.393], [6.418, 5.976, 16.767], [9.135, 0.6, 18.354], [2.297, 7.574, 17.007], [2.464, 0.36, 17.189], [3.608, 9.251, 16.761], [6.68, 7.438, 20.917], [5.536, 3.301, 14.233], [2.544, 2.195, 20.636], [3.962, 0.463, 18.56], [1.188, 0.493, 18.786], [6.397, 9.128, 16.863], [0.02, 2.185, 20.437], [5.158, 2.21, 18.267], [7.799, 5.688, 20.626], [6.381, 7.42, 18.837], [5.266, 2.201, 20.436], [6.682, 0.442, 20.918], [2.544, 9.193, 20.624], [10.254, 9.225, 18.354], [5.307, 0.444, 22.384], [7.662, 0.252, 17.023], [4.998, 9.102, 18.3], [8.118, 7.435, 22.445], [9.172, 3.952, 18.255], [7.794, 2.194, 20.631], [2.868, 7.446, 22.443], [6.485, 0.497, 18.715], [4.015, 2.194, 22.022], [9.114, 7.473, 18.786], [1.429, 0.442, 20.918], [8.903, 9.128, 16.768], [2.868, 0.441, 22.443], [0.88, 2.241, 16.752], [0.017, 9.194, 20.432], [5.309, 7.443, 22.388], [7.791, 7.461, 17.279], [7.387, 2.559, 14.739], [2.867, 3.946, 22.453], [4.016, 5.693, 22.022], [10.222, 5.702, 18.221], [5.267, 9.188, 20.429], [8.895, 1.472, 15.588], [7.511, 6.832, 14.12], [6.324, 3.865, 18.752], [0.024, 5.688, 20.439], [6.411, 1.841, 16.406], [0.058, 0.438, 22.391], [7.791, 9.19, 20.635], [10.196, 6.378, 14.23], [5.562, 5.395, 14.984], [6.801, 9.94, 14.084], [6.78, 8.432, 12.946], [1.113, 9.282, 16.906], [8.16, 4.399, 14.715], [2.079, 3.452, 14.792], [1.36, 5.672, 16.926], [3.714, 2.092, 14.363], [3.335, 7.972, 11.768], [0.54, 2.003, 14.774]]}, "run_times": ["melt and quench of 2 cells with the learned potential PET-MAD, 64 runs (155 atoms): 2,011 to 4,575 s each on 4 vCPUs (AMD EPYC, Intel Xeon).", "r²SCAN relaxation, 128 runs (155 atoms): 317 to 1,698 s each on 16 vCPUs (AMD EPYC, Intel Xeon).", "HSE06 single point, 4 runs (155 atoms): 602 to 861 s each on 16 vCPUs (AMD EPYC)."]}